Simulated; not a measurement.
{"step": "cyclo[CH(O)CHCH2CH2CHCH]* + O* → cyclo[CH(O)CHCH2CHCHCH]* + OH*", "face": "Ir(111)", "about": "Part of a network of reactions for the thermal atomic layer deposition of Ir on itself. The slab was cut from the crystal at rev-vdW-DF2's lattice (a = 3.859 Å), and is 11.1 Å thick, with its lowest 67% of atoms held. In rev-vdW-DF2's tests of this slab with Cl, CO and an adatom, a finer k-mesh than the energies' moved an energy of adsorption by up to 0.02 eV (1.0%), a wider cell (where the site was the same) by 0.05 eV (2.3%), and more held layers by 0.06 eV (2.9%), where the percentages are of those energies' mean size.", "method": "Plane-wave PAW DFT in our DFT code. rev-vdW-DF2 made the structures and vibrations, from starts that learned potentials proposed, and r²SCAN+rVV10, optB88-vdW and RPBE are single points on those structures. optB88-vdW is close kin to rev-vdW-DF2, so their agreement shows little, and RPBE has no dispersion, so it binds large fragments too weakly. A star marks what is adsorbed. Each fragment is alone in its cell on a clean face, where a film that grows is crowded and rough. Energies are electronic, with no zero-point energy unless they say so. The slab is Ir96, with its lowest 64 atoms held, in a cell of 1.03 nm² by 27.5 Å, with a dipole correction. Its k-mesh is 2×2 shifted for structures and 3×3 shifted for energies, which are extrapolated from a Gaussian smearing of 0.2 eV. Each energy had a search for lower electronic states. rev-vdW-DF2's also tested for a magnet, and the other methods have spin only where it found one. Wavenumbers are with the slab held still, so by the reduced mass the stretch of a bond to one of its atoms is too low, by up to about half where that atom is much the lighter. Reactants and products are each at their lowest found, and apart, from runs that aren't among those timed here. Atoms count as bonded within 1.22 times the sum of their covalent radii plus 0.1 Å, and hollows of different stacking aren't told apart.", "search": "The learned potential PET-MAD began 18 scans and 40 guesses with the bonds half made, and refined the lowest, which it also tried at 24 other places. Another learned potential climbed from 32 copies of the lowest tops. DFT tried 2 of the lowest paths, and a lower one may exist. Moves between sites and conformers are taken to be faster than the step. One calculator jumped between all these structures, which is the likely cause of any warning on its trajectory's energy.", "known_errors": ["Against 15 barriers of small molecules on Ru, Rh, Ir and NiAl, derived from measurements (three are those of functionals that match molecular beams, one of them RPBE), the mean absolute error was 0.41 eV (46% of the mean size) in rev-vdW-DF2, 0.50 (55%) in r²SCAN+rVV10, 0.35 (39%) in optB88-vdW and 0.16 (18%) in RPBE. On average rev-vdW-DF2 put the 7 from the gas 0.56 eV (77%) too low, the 5 splittings on the surface 0.29 eV (31%) too low and the 3 recombinations 0.28 eV (22%) too high. In rev-vdW-DF2, 29 differences between them of over 0.2 eV (0.87 on average) were 58% off, and 86% had the right sign. So rev-vdW-DF2 missed our pass mark (0.2 eV and 25%, with differences under 50% off and 85% right in sign). RPBE met it. Trends between faces are barely tested. No measured case had a halogen, a precursor or a large ligand, or was on Mo or a silicide.", "A random 162 steps were searched again on PET-MAD alone, about three times as hard and from another seed. In rev-vdW-DF2 its top was over 0.1 eV lower (about 14% of a typical barrier) in 24, and that much higher in 11. Only 10 of the lower ones were converged saddles that lead to the products, and those were at most 0.5 eV lower.", "As a test of the program alone, VASP made r²SCAN+rVV10 single points on the same structures for 1099 steps of smaller fragments without spin. Its barriers differed from our DFT code's by a mean 0.004 eV (0.6% of their mean size), and by at most 0.03."], "outcome": "The top is a saddle that was converged on DFT's forces, with a negative curvature along its mode. DFT relaxations from its two sides gave the structures before and after it. Those could stop at 0.05 eV/Å, so either may be a shelf and no true minimum.", "top_above_the_reactants_eV": {"r²SCAN+rVV10": 1.33, "optB88-vdW": 1.2}, "reaction_energy_eV": {"rev-vdW-DF2": -0.45, "r²SCAN+rVV10": -0.49, "optB88-vdW": -0.39, "RPBE": -0.36, "range": "0.13 eV, 31% of their mean size (0.10 eV without RPBE)", "signs": "agree"}, "rates": {"about": "By transition-state theory, at kT/h over the highest in free energy of the top and the two sides, with no tunnelling, diffusion or count of equivalent paths. Where two fragments meet, a constant is per site, and is to be multiplied by both coverages. The adsorbate's atoms vibrate harmonically on a rigid slab, with imaginary modes and those under 50 cm⁻¹ raised to that, which understates the entropy of what is loosely bound.", "°C": [200, 300, 400], "forward": {"rev-vdW-DF2_zero_point_change_to_the_top_eV": -0.14, "rev-vdW-DF2_prefactor_over_the_top_at_300_°C_per_s": "1.1e+13", "log10_rate_constant_per_s": {"rev-vdW-DF2": [1.5, 3.6, 5.1], "r²SCAN+rVV10": [0.3, 2.6, 4.2], "optB88-vdW": [1.7, 3.7, 5.2], "RPBE": [1.6, 3.6, 5.1], "range": [1.4, 1.1, 1.0], "range_without_RPBE": [1.4, 1.1, 1.0]}}, "backward": {"rev-vdW-DF2_zero_point_change_to_the_top_eV": -0.15, "rev-vdW-DF2_prefactor_over_the_top_at_300_°C_per_s": "8.3e+12", "log10_rate_constant_per_s": {"rev-vdW-DF2": [-3.4, -0.5, 1.5], "r²SCAN+rVV10": [-5.0, -1.8, 0.4], "optB88-vdW": [-2.6, 0.1, 2.1], "RPBE": [-2.4, 0.3, 2.2], "range": [2.6, 2.1, 1.8], "range_without_RPBE": [2.4, 1.9, 1.7]}}}, "in_rev-vdW-DF2": {"apart": {"cyclo[CH(O)CHCH2CH2CHCH]*": "O to 1 Ir; C to 1 Ir (×3)", "O*": "O to 3 Ir", "OH*": "O to 2 Ir", "cyclo[CH(O)CHCH2CHCHCH]*": "O to 1 Ir; C to 1 Ir (×4)"}, "along_the_path": {"before": {"eV_against_the_top_on_the_structures_mesh": -1.0, "parting_C8–H9_Å": 1.1, "forming_H9–O16_Å": 2.44, "bonded": "O to 1 Ir; C to 1 Ir (×3); O to 3 Ir"}, "top": {"eV_against_the_top_on_the_structures_mesh": 0.0, "parting_C8–H9_Å": 1.35, "forming_H9–O16_Å": 1.23, "bonded": "O to 1 Ir; C to 1 Ir (×2); O to 3 Ir"}, "after": {"eV_against_the_top_on_the_structures_mesh": -0.24, "parting_C8–H9_Å": 2.2, "forming_H9–O16_Å": 0.98, "bonded": "O to 1 Ir; C to 1 Ir (×2); O to 3 Ir"}}, "at_the_top": {"bonds_to_the_slab_Å": {"O1–Ir(s)": [1.97], "C4–Ir(s)": [2.18], "C14–Ir(s)": [2.16], "O16–Ir(s)": [2.11, 2.12, 2.15]}, "own_bonds_Å": {"O1–C2": 1.4, "C2–C4": 1.53, "C4–C6": 1.45, "C6–C8": 1.4, "C8–H9": 1.35, "C8–C11": 1.52, "C2–C14": 1.53, "C11–C14": 1.53, "H9–O16": 1.23}, "bader_charge_e": -1.03, "bader_charges_e": {"O1": -0.93, "C2": 0.55, "C4": -0.1, "C6": -0.03, "C8": -0.15, "C11": 0.04, "C14": -0.11, "O16": -0.9}, "work_function_eV": {"clean": 5.75, "with_it": 4.68}, "d_band_centre_of_the_bonded_atoms_when_clean_eV": -2.13, "largest_move_of_a_slab_atom_Å": 0.14, "wavenumbers_cm-1": "1179i 101 130 134 218 242 307 341 371 383 422 480 492 508 542 626 662 719 796 844 855 889 918 942 977 1017 1032 1046 1079 1102 1141 1165 1196 1221 1235 1269 1289 1300 1354 1411 1484 2796 2875 2899 2942 2942 2993 3035", "structure_Å": "O1 0.00 0.00 2.02; C2 1.00 0.78 2.60; H3 0.85 0.67 3.70; C4 2.43 0.31 2.27; H5 2.62 -0.73 2.58; C6 3.42 1.21 2.83; H7 4.44 0.81 2.95; C8 3.16 2.51 3.29; H9 3.75 3.32 2.39; H10 3.81 2.86 4.11; C11 1.75 3.06 3.22; H12 1.76 4.13 2.95; H13 1.28 3.01 4.22; C14 0.88 2.27 2.25; H15 -0.18 2.57 2.39; O16 4.01 4.01 1.40; Ir(s) -0.11 0.07 0.05; Ir(s) 2.67 0.10 0.12; Ir(s) 1.23 2.48 0.13; Ir(s) 5.43 4.84 0.03; Ir(s) 4.03 2.44 -0.02; Ir(s) 2.60 4.84 0.04"}}, "run_times": ["a search for a fragment's poses with the learned potential PET-MAD (111 atoms): 801 s on 16 vCPUs (AMD EPYC).", "a search for a step's saddles with the learned potential PET-MAD (112 atoms): 2,325 s on 16 vCPUs (AMD EPYC).", "rev-vdW-DF2 search for a saddle and its ends in our DFT code, with the learned potential PET-MAD choosing the steps (112 atoms): 5,609 s on 16 vCPUs (AMD EPYC).", "rev-vdW-DF2 relaxation of a slab in our DFT code (96 atoms): 58 s on 16 vCPUs (AMD EPYC).", "rev-vdW-DF2 single point on a slab in our DFT code, with a search for lower electronic states, 3 runs (96 to 112 atoms): 30 to 888 s each on 16 vCPUs (AMD EPYC).", "r²SCAN+rVV10 single point on a slab in our DFT code, with a search for lower electronic states, 2 runs (96 to 112 atoms): 206 to 386 s each on 16 vCPUs (AMD EPYC).", "optB88-vdW single point on a slab in our DFT code, with a search for lower electronic states, 2 runs (96 to 112 atoms): 52 to 125 s each on 16 vCPUs (AMD EPYC).", "RPBE single point on a slab in our DFT code, with a search for lower electronic states, 2 runs (96 to 112 atoms): 39 to 94 s each on 16 vCPUs (AMD EPYC).", "searches for saddles and their ends with a learned potential, and not DFT (112 atoms): 16 s on one shared H100.", "rev-vdW-DF2 force constants of an adsorbate by finite differences in our DFT code, 3 runs (112 atoms): 960 to 1,224 s each on 16 vCPUs (AMD EPYC)."]}